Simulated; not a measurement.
{"formula": "Cs2Al2ZrMo6O24", "space_group": "P-1", "property": "Bader charges", "method": {"name": "r²SCAN, with Bader's analysis of the density", "program": "our DFT code", "known_error": "In our tests on over 100 crystals, our DFT code's and VASP's mean charges of an element differed by 0.01 e in the median, and by about 0.3 e at most, in perchlorates, where our DFT code's match a calculation with all the electrons."}, "notes": ["Sites are numbered by element in the order of the structure's list, and are given only where an element's atoms differ by 0.05 e or more.", "A Bader charge is not an oxidation state: in a salt it's usually smaller, and in an alloy it also counts how the atoms share the space.", "Our own script averages the atoms' charges, and gives any maximum of the density on a bond between two like atoms of a non-metal or metalloid to those atoms.", "The remaining notes are on the crystal's structure and ground state.", "In a wide-gap oxide of Ti, V, Nb, Ta, Mo or W, the gap in r²SCAN is typically 0 to 15% below the measured edge of absorption, by our tests."], "structure": {"cell": {"a": 8.394, "b": 8.399, "c": 8.642, "alpha": 99, "beta": 99.11, "gamma": 99.37}, "sites": [["Cs", "2i", 0.1739, 0.6711, 0.6778], ["Al", "1a", 0, 0, 0], ["Al", "1e", 0.5, 0.5, 0], ["Zr", "1f", 0.5, 0, 0.5], ["Mo", "2i", 0.2042, 0.7226, 0.1572], ["Mo", "2i", 0.221, 0.19, 0.7248], ["Mo", "2i", 0.3152, 0.2936, 0.2624], ["O", "2i", 0.0235, 0.6004, 0.1686], ["O", "2i", 0.0978, 0.216, 0.5562], ["O", "2i", 0.1077, 0.0919, 0.851], ["O", "2i", 0.1229, 0.1687, 0.1679], ["O", "2i", 0.16, 0.8676, 0.0346], ["O", "2i", 0.281, 0.4729, 0.3647], ["O", "2i", 0.3009, 0.8369, 0.3539], ["O", "2i", 0.3359, 0.611, 0.0636], ["O", "2i", 0.3467, 0.3831, 0.8177], ["O", "2i", 0.3527, 0.0499, 0.667], ["O", "2i", 0.4336, 0.1917, 0.3953], ["O", "2i", 0.4351, 0.336, 0.1171]], "relaxed_in": "r²SCAN", "starting_structure": "a calculated one from the Materials Project"}, "values": {"mean_charges_e": {"Cs": 0.93, "Al": 2.62, "Zr": 2.76, "Mo": 2.76, "O": -1.1}, "charges_of_unlike_sites_e": {"O1": -0.93, "O2": -0.93, "O3": -1.17, "O4": -1.16, "O5": -1.17, "O6": -0.93, "O7": -1.13, "O8": -1.17, "O9": -1.17, "O10": -1.14, "O11": -1.15, "O12": -1.16}, "mean_basin_volumes_Å3": {"Cs": 36.1, "Al": 3.2, "Zr": 10.1, "Mo": 11.0, "O": 17.2}}, "ground_state": {"method": "r²SCAN", "program": "our DFT code", "energy_above_hull_meV_per_atom": 0, "magnetic_order": "none"}, "notes_on_the_results": {"notes": ["The basins leave out 3% of the cell, where the density is under 0.001 electrons per bohr³."]}, "run_times": {"this_property": ["Our DFT code, r²SCAN single point with Bader charges (35 atoms, 75 k-points): 52 s on 16 vCPUs (Intel Xeon)."]}}